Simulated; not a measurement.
{"formula": "Sr2Ag5Zn5", "space_group": "Pmmm", "property": "plasma frequency and Fermi velocity", "method": {"name": "r²SCAN", "program": "The DFT code and BoltzTraP2 26.3.1", "known_error": "In our tests on 28 metals, its plasma frequencies missed the measured ones by 13% in the median and were mostly too high, most of all in the magnets Fe and FeSn, at 1.7 and 2.6 times the measured."}, "notes": ["BoltzTraP2 interpolated the bands from 2625 irreducible k-points. The sums over the Fermi surface are at 300 K, without spin–orbit coupling. The plasma frequency is Drude's, unscreened. All electrons are taken to have one mean free path λ, which isn't calculated. Correlations that make electrons heavier are left out."], "structure": {"cell": {"a": 4.479, "b": 5.455, "c": 9.772}, "sites": [["Sr", "1a", 0, 0, 0], ["Sr", "1g", 0, 0.5, 0.5], ["Ag", "1d", 0.5, 0, 0.5], ["Ag", "2q", 0, 0, 0.3201], ["Ag", "2r", 0, 0.5, 0.1683], ["Zn", "1f", 0.5, 0.5, 0], ["Zn", "4v", 0.5, 0.2501, 0.2461]], "relaxed_in": "r²SCAN", "starting_structure": "a calculated one from the Alexandria database"}, "values": {"plasma_frequency_eV": 6.09, "rms_fermi_velocity_1e5_m_per_s": 8.6, "resistivity_times_mean_free_path_1e-16_ohm_m2": 12.3, "lowest_plasma_frequency_eV": 5.14, "highest_plasma_frequency_eV": 7.06, "resistivity_times_mean_free_path_along_best_axis_1e-16_ohm_m2": 9.85, "resistivity_times_mean_free_path_along_worst_axis_1e-16_ohm_m2": 16.3}, "ground_state": {"method": "r²SCAN", "program": "dft", "energy_above_hull_meV_per_atom": 17, "magnetic_order": "none"}, "notes_on_the_results": {"notes": ["The plasma frequency is 7.06 eV along a, 5.93 along b and 5.14 along c, with a root mean square of 6.09. On their own k-mesh, these sums have 0.38 states per eV and atom at the Fermi level.", "The resistivity times λ is 9.85 × 10⁻¹⁶ Ω m² along a, 12.5 along b and 16.3 along c, with a harmonic mean of 12.3."]}, "run_times": {"this_property": ["r²SCAN single point with band energies, 11 runs (12 atoms, 180 k-points): from 14 s (bands at 69 k-points) to 54 s (bands at 320 k-points) on 16 vCPUs, summing to 5.5 min.", "BoltzTraP2, band interpolation and Boltzmann transport, 5 runs (12 atoms): from 10 s (8 bands, 69 irreducible k-points) to 58 s (8 bands, 2,625 irreducible k-points) on 4 vCPUs (AMD EPYC), summing to 1.8 min.", "Together these used 95 vCPU-minutes."]}}